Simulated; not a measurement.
{"formula": "Ba2CoSbO6", "space_group": "I4/mmm", "property": "Bader charges", "method": {"name": "r²SCAN+U (U = 2.3 eV on Co), with Bader's analysis of the density", "program": "our DFT code", "known_error": "In our tests on over 100 crystals, our DFT code's and VASP's mean charges of an element differed by 0.01 e in the median, and by about 0.3 e at most, in perchlorates, where our DFT code's match a calculation with all the electrons."}, "notes": ["Sites are numbered by element in the order of the structure's list, and are given only where an element's atoms differ by 0.05 e or more.", "A Bader charge is not an oxidation state: in a salt it's usually smaller, and in an alloy it also counts how the atoms share the space.", "Our own script averages the atoms' charges, and gives any maximum of the density on a bond between two like atoms of a non-metal or metalloid to those atoms.", "The values leave out spin–orbit coupling.", "The remaining notes are on the crystal's structure and ground state.", "In our tests on oxides, the gap in r²SCAN with a U missed measured ones by 0.5 eV on average, and was about as often too wide as too narrow.", "r²SCAN+U can choose the wrong magnetic order, or give one to a crystal that really has none."], "structure": {"cell": {"a": 5.831, "c": 7.86}, "sites": [["Ba", "4d", 0, 0.5, 0.25], ["Co", "2a", 0, 0, 0], ["Sb", "2b", 0, 0, 0.5], ["O", "4e", 0, 0, 0.2395], ["O", "8h", 0.2599, 0.2599, 0]], "relaxed_in": "r²SCAN+U (U = 2.3 eV on Co)", "starting_structure": "a calculated one from the Alexandria database"}, "values": {"mean_charges_e": {"Ba": 1.59, "Co": 1.76, "Sb": 3.0, "O": -1.32}, "charges_of_unlike_sites_e": {"O1": -1.28, "O2": -1.34}, "mean_basin_volumes_Å3": {"Ba": 20.9, "Co": 8.0, "Sb": 8.9, "O": 12.5}}, "ground_state": {"method": "r²SCAN+U", "program": "our DFT code", "energy_above_hull_meV_per_atom": 10, "magnetic_order": "antiferromagnetic", "kind_of_order_is_decided_in_this_method": false}, "notes_on_the_results": {"notes": ["The remaining notes are on the crystal's structure and ground state.", "The crystal lies 10 meV per atom above another structure of this formula, one built by analogy with a form of Ba₂CoIrO₆, in space group C2/m."]}, "run_times": {"this_property": ["Our DFT code, r²SCAN+U single point with Bader charges (20 atoms, 150 k-points, spin-polarised): 25 s on 16 vCPUs (AMD EPYC)."]}}